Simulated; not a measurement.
{"formula": "CsMo3Br3Cl4", "space_group": "P-31c", "property": "effective masses", "method": {"name": "r²SCAN+U+rVV10 without spin–orbit coupling or phonons, as the bare bands' conductivity masses, averaged over each edge's carriers at 300 K", "program": "The DFT code and BoltzTraP2 26.3.1"}, "notes": ["A carrier's mass is the harmonic mean over directions.", "The distance to the next band is the least at one k-point, among the states within 0.1 eV of the edge.", "A density-of-states mass gives the effective density of states at 300 K, and can lie under the conductivity mass where a band isn't parabolic.", "Values are capped at 50 mₑ. A heavier mass is only rough, and the interpolation's noise can make it far too light.", "Coordinates of k are in the reciprocal axes of the conventional cell.", "The remaining notes are on the crystal's structure and ground state.", "In our tests on five chlorides and bromides, the gap in r²SCAN with a U was up to 1.5 eV too narrow.", "A U works against bonds between atoms of Mo or W, and favours moments in their place: in our tests with r²SCAN, it removed the pairs of MoO₂'s measured structure, and took the real La₂Mo₂O₇ from 9 to 67 meV per atom above the hull. This crystal has such bonds, so its energy above the hull is probably too high."], "caution": "Some of these results are doubtful; see the notes after them.", "values": {"electron_mass_mₑ": "over 50", "electron_masses_by_direction_mₑ": {"in the ab plane": "over 50", "along c": "over 50"}, "electron_density_of_states_mass_mₑ": 22, "effective_density_of_conduction_states_at_300_K_per_cm3": 2.6e+21, "conduction_bottom_at": "Γ", "distance_to_the_next_conduction_band_eV": 0.0, "hole_mass_mₑ": 11, "hole_masses_by_direction_mₑ": {"in the ab plane": 23, "along c": 5.6}, "hole_density_of_states_mass_mₑ": 9.9, "effective_density_of_valence_states_at_300_K_per_cm3": 7.9e+20, "valence_top_at": "near k = (0.61, −0.31, 0.4)", "distance_to_the_next_valence_band_eV": 0.0}, "structure": {"cell": {"a": 10.009, "c": 14.716}, "sites": [["Cs", "2b", 0, 0, 0], ["Cs", "2c", "1/3", "2/3", 0.25], ["Mo", "12i", 0.1825, 0.5172, 0.678], ["Br", "12i", 0.043, 0.3525, 0.0838], ["Cl", "4f", "1/3", "2/3", 0.5438], ["Cl", "12i", 0.0472, 0.3759, 0.8205]], "relaxed_in": "r²SCAN+U+rVV10 (U = 2.7 eV on Mo)", "starting_structure": "a calculated one from the Materials Project"}, "ground_state": {"method": "r²SCAN+U+rVV10", "program": "dft", "energy_above_hull_meV_per_atom": 269, "magnetic_order": "none"}, "notes_on_the_results": {"notes": ["The conduction band comes within 0.02 eV of its bottom at a point near k = (0.61, −0.31, 0.4) too.", "Electrons, whose edge lies at Γ: 3900 mₑ in the ab plane and 1400 along c, with a harmonic mean of 2400. Their band comes within 0.02 eV of that edge at a point near k = (0.61, −0.31, 0.4), where the gap counts as direct. Their density-of-states mass, with all bands and valleys, is 22.3 mₑ. At the edge's own wavevector, the next band lies 0.01 eV higher. Among the states within 0.1 eV of the edge, that vertical distance falls to zero.", "With spin–orbit coupling the conduction bottom is at a point near k = (0.46, 0.08, 0.29), so the electrons' masses may differ from these.", "A check of the slopes at some points suggests that the interpolation makes the electrons about 7% too light.", "A check of the slopes at some points suggests that the interpolation makes the holes about 12% too heavy.", "The remaining notes are on the crystal's structure and ground state.", "The crystal's relaxation began in space group P31c with 44 atoms in the primitive cell, and ended within 0.03 Å of the higher symmetry of space group P-31c.", "The lowest calculated mixture of competing phases rests on the fitted energy of Mo, with which that metal's compounds are usually off by 0.1 eV for each of its atoms, and seldom by over 0.3. Alloys and other metal-rich compounds of Mo are left out in r²SCAN+U+rVV10, and one of them might lower the mixture."], "on_the_method": {"known_error": "We have no test on bands as narrow as its electrons' and holes', whose masses depend strongly on the functional and the U, and whose real carriers often hop as small polarons."}}, "run_times": {"this_property": ["r²SCAN+U+rVV10 single point with band energies, 6 runs (44 atoms, 48 k-points): from 74 s (bands at 1 k-point) to 23 min (bands at 320 k-points) on 16 vCPUs (AMD EPYC), summing to 58 min.", "BoltzTraP2, band interpolation and Boltzmann transport (44 atoms, 33 bands, 80 irreducible k-points): 5 s on 4 vCPUs (AMD EPYC).", "Together these used 15 vCPU-hours."]}}